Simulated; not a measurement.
{"formula": "BN", "crystal": "cubic BN", "space_group": "F-43m", "property": "how much a point defect lowers the lattice thermal conductivity", "of": {"defect": "a vacancy on N's site", "site": "4c (0.25, 0.25, 0.25)", "charge": 3, "unpaired_electrons": 0, "masses_amu": {"N": 14.0}, "1e20_per_cm3_as_percent_of_the_atoms": 0.059}, "series": ["Defects on N's site in cubic BN, at a charge of +3, as scatterers of heat", "A vacancy on N's site in cubic BN, at each charge, as a scatterer of heat", "A vacancy on N's site in different crystals, at a charge of +3, as a scatterer of heat"], "method": {"programs": "VASP 6.6.1 for the forces, phono3py 4.13 for three-phonon scattering and the Boltzmann equation, FourPhonon 1.3 for four-phonon scattering, and our own scripts for the sum over the three lowest branches, isotope scattering (by Tamura's formula), relaxations, force constants and T-matrix", "steps": ["The defect was relaxed in r²SCAN from only 3 starting structures, which ended within 0.01 eV of each other, and the lowest was kept, so a lower structure may have been missed. Its charge and spin were chosen to give a closed shell, and we haven't checked that this charge is the stable one at any Fermi level.", "It was relaxed in r²SCAN in supercells of 64 and 216 sites, and from r²SCAN's structure in HSE06 and in PBEsol in 64, each at that method's own lattice constants, in a uniform background charge. Since one k-point can distort a defect in the small supercell, r²SCAN relaxed it there with 4 symmetric ones, and the force that one alone then leaves was taken out of the other two methods' relaxations. Its distances and stretching constants are given for the large supercell in r²SCAN, and for the small one in the other two.", "In each of those, force constants were calculated for the first neighbours of the vacant site, and for any far-moved or spin-bearing atoms and their neighbours, by moves of ±0.02 Å, with symmetry used for equivalent atoms. HSE06 and PBEsol take the change from the small supercell to the large one from r²SCAN. Further out, to about 7 Å, the change in the force constants comes from the defect's strain and the pure crystal's third-order constants.", "Each phonon's rate of scattering is the T-matrix's, which holds to all orders for one defect in an endless crystal (after Mingo and others, 2010). It's averaged over the defect's orientations, multiplied by the concentration, and added to the phonon's other rates. A rate that is given for a frequency is a weighted mean over the phonons within about 12% of it, each scaled to it as the fourth power (or within about 20% and as the square, for the pure crystal's). So near a sharp resonance it can be far from the rate at that very frequency. Mass and bonds interfere, so their separate parts don't add up to the whole. A resonance here is a frequency at which one scattering channel's phase shift rises through an odd multiple of π/2, where that channel scatters as strongly as it can. It may be sharp or very broad, and is counted only if the shift goes on by at least 0.1π before it falls back. The shifts are found with the crystal's spectrum smoothed over about 0.2% of its highest frequency, so a resonance that needs a sharper feature of that spectrum, such as a flat band's edge, isn't counted. In 200 tests on coarser grids of frequencies and wavevectors, 96% gave the same result within 3%. In the others the lowest resonance moved by up to 60%, or was found on only one grid.", "The pure crystal was relaxed in each method, at 0 K and with no thermal expansion. HSE06's was relaxed in r²SCAN with the hybrid's change in the forces and stress added, as found in a supercell of 64 atoms.", "Its harmonic force constants come from moving each atom by ±0.02 Å, in r²SCAN in a supercell of 216 atoms. HSE06's and PBEsol's are those, plus the method's own difference from r²SCAN in 64 atoms. Each supercell has one k-point, away from Γ, and a cutoff of 420 eV. The dipoles' long-range part has VASP's Born charges in PBEsol, and the electronic permittivity in r²SCAN from our DFT code. It's multiplied by 0.97 in HSE06 and 0.83 in PBEsol, as fitted to their distant force constants.", "Its third- and fourth-order constants were fitted to the forces in small, randomly shaken supercells, in r²SCAN and in PBEsol. HSE06 has no fit of its own. It takes r²SCAN's, with the third order multiplied by 1.06, the ratio of the two methods' cubic forces in one shaken supercell.", "The conductivity is the lattice's alone, with three-phonon, four-phonon and natural isotope scattering, and is a mean over directions unless one is named. Relaxation times were summed over a mesh of 29,791 wavevectors, except in the three lowest branches, which our own script summed over 6,000 distinct ones that crowd towards Γ. There the three- and four-phonon rates are interpolated, with the three-phonon ones near Γ calculated on meshes two and four times as fine. For longer waves than were calculated, both are taken to fall as the square of the frequency. What the full solution of the Boltzmann equation adds to the relaxation times' result was taken from a mesh of 9,261 wavevectors, and the tunnelling between branches was added."], "known_error": "This method missed our pass mark against measurements at 300 K. For 11 impurities that give few free carriers, r²SCAN's added thermal resistivity is typically off by a factor of 1.6, either way, where the mark was 1.5. The worst three are off by 2.5 to 3, and the conductivity itself typically by 22%. Of 21 pairs of their samples that differ clearly, 15 are in the right order. A twelfth impurity gave no result. It's much worse for dopants that give free carriers. For five in Si, 3C-SiC and GaN, the measured added resistivity is typically four times r²SCAN's, and can be far more, probably because the carriers' own scattering is left out. So these values aren't those of a crystal with that many free carriers. The change in the force constants is cut off beyond the nearest atoms, in every method alike. Against r²SCAN's own forces for a frozen sound wave, on ten dopants, that put the bonds' part of the scattering off by about 10% in the middle of the acoustic band, and by a typical factor of 1.5 (2.7 at worst) at the lowest frequencies tested, either way. Against published calculations of 12 defects, r²SCAN's added resistivity is within 40% for nine. For three shallow dopants it's about two to four times smaller than theirs, which we haven't explained."}, "results": {"r²SCAN": {"mean_conductivity_at_300_K_without_free_carriers_W_per_m_K": {"pure": 788, "1e17 per cm³": 786, "1e18 per cm³": 768, "1e19 per cm³": 638, "1e20 per cm³": 315, "1e21 per cm³": 108}, "defects_per_cm3_that_lower_it_by": {"a tenth": 4.4e+18, "half": 5.7e+19}, "with_1e20_defects_per_cm3": {"fall_at_300_K_percent": 60, "added_thermal_resistivity_at_300_K_m_K_per_kW": 1.9, "other_conductivities_W_per_m_K": {"at 200 K": {"pure": 1530, "with_defects": 571}, "at 400 K": {"pure": 588, "with_defects": 248}, "at 600 K": {"pure": 414, "with_defects": 199}, "with boundaries that limit free paths to 20 nm, at 300 K": {"pure": 67.5, "with_defects": 48.7}, "with boundaries that limit free paths to 100 nm, at 300 K": {"pure": 216, "with_defects": 107}, "with boundaries that limit free paths to 1000 nm, at 300 K": {"pure": 535, "with_defects": 197}}, "below_which_half_of_the_heat_is_carried_by_relaxation_times_at_300_K": {"frequency_THz": {"pure": 11}, "free_path_nm": {"pure": 270}}, "mean_scattering_rates_of_phonons_at_300_K_per_ns": {"3 THz": {"by_the_defects": 0.47, "in_the_pure_crystal": 5.4}, "4 THz": {"by_the_defects": 1.6, "in_the_pure_crystal": 9.0}, "6 THz": {"by_the_defects": 8.5, "in_the_pure_crystal": 19}, "8 THz": {"by_the_defects": 28, "in_the_pure_crystal": 27}, "12 THz": {"by_the_defects": 130, "in_the_pure_crystal": 39}, "16 THz": {"by_the_defects": 230, "in_the_pure_crystal": 69}}}, "lowest_resonance": {"frequency_THz": 19}, "the_neighbours_of_the_empty_site": [{"to": "4 B", "distance_Å": 1.92}], "N's_neighbours_in_the_pure_crystal": [{"to": "4 B", "distance_Å": 1.56, "stretching_constant_eV_per_Å2": 9.3}]}, "HSE06": {"mean_conductivity_at_300_K_without_free_carriers_W_per_m_K": {"pure": 879, "1e17 per cm³": 876, "1e18 per cm³": 851, "1e19 per cm³": 686, "1e20 per cm³": 324, "1e21 per cm³": 111}, "defects_per_cm3_that_lower_it_by": {"a tenth": 3.6e+18, "half": 4.7e+19}, "with_1e20_defects_per_cm3": {"fall_at_300_K_percent": 63, "added_thermal_resistivity_at_300_K_m_K_per_kW": 1.9, "other_conductivities_W_per_m_K": {"at 200 K": {"pure": 1720, "with_defects": 589}, "at 400 K": {"pure": 651, "with_defects": 255}, "at 600 K": {"pure": 460, "with_defects": 207}, "with boundaries that limit free paths to 20 nm, at 300 K": {"pure": 69.4, "with_defects": 48.8}, "with boundaries that limit free paths to 100 nm, at 300 K": {"pure": 226, "with_defects": 106}, "with boundaries that limit free paths to 1000 nm, at 300 K": {"pure": 579, "with_defects": 194}}, "below_which_half_of_the_heat_is_carried_by_relaxation_times_at_300_K": {"frequency_THz": {"pure": 11}, "free_path_nm": {"pure": 310}}, "mean_scattering_rates_of_phonons_at_300_K_per_ns": {"3 THz": {"by_the_defects": 0.56, "in_the_pure_crystal": 4.7}, "4 THz": {"by_the_defects": 1.8, "in_the_pure_crystal": 8.4}, "6 THz": {"by_the_defects": 9.7, "in_the_pure_crystal": 16}, "8 THz": {"by_the_defects": 33, "in_the_pure_crystal": 23}, "12 THz": {"by_the_defects": 170, "in_the_pure_crystal": 35}, "16 THz": {"by_the_defects": 260, "in_the_pure_crystal": 65}}}, "lowest_resonance": {"frequency_THz": 19}, "the_neighbours_of_the_empty_site": [{"to": "4 B", "distance_Å": 1.91}], "N's_neighbours_in_the_pure_crystal": [{"to": "4 B", "distance_Å": 1.56, "stretching_constant_eV_per_Å2": 10.5}]}, "PBEsol": {"mean_conductivity_at_300_K_without_free_carriers_W_per_m_K": {"pure": 844, "1e17 per cm³": 841, "1e18 per cm³": 820, "1e19 per cm³": 670, "1e20 per cm³": 320, "1e21 per cm³": 110}, "defects_per_cm3_that_lower_it_by": {"a tenth": 4e+18, "half": 5.1e+19}, "with_1e20_defects_per_cm3": {"fall_at_300_K_percent": 62, "added_thermal_resistivity_at_300_K_m_K_per_kW": 1.9, "other_conductivities_W_per_m_K": {"at 200 K": {"pure": 1640, "with_defects": 581}, "at 400 K": {"pure": 626, "with_defects": 253}, "at 600 K": {"pure": 436, "with_defects": 204}, "with boundaries that limit free paths to 20 nm, at 300 K": {"pure": 69.5, "with_defects": 49.5}, "with boundaries that limit free paths to 100 nm, at 300 K": {"pure": 225, "with_defects": 108}, "with boundaries that limit free paths to 1000 nm, at 300 K": {"pure": 566, "with_defects": 197}}, "below_which_half_of_the_heat_is_carried_by_relaxation_times_at_300_K": {"frequency_THz": {"pure": 11}, "free_path_nm": {"pure": 290}}, "mean_scattering_rates_of_phonons_at_300_K_per_ns": {"3 THz": {"by_the_defects": 0.55, "in_the_pure_crystal": 5.2}, "4 THz": {"by_the_defects": 1.8, "in_the_pure_crystal": 9.2}, "6 THz": {"by_the_defects": 9.8, "in_the_pure_crystal": 17}, "8 THz": {"by_the_defects": 33, "in_the_pure_crystal": 23}, "12 THz": {"by_the_defects": 160, "in_the_pure_crystal": 37}, "16 THz": {"by_the_defects": 230, "in_the_pure_crystal": 69}}}, "lowest_resonance": {"frequency_THz": 18}, "the_neighbours_of_the_empty_site": [{"to": "4 B", "distance_Å": 1.91}], "N's_neighbours_in_the_pure_crystal": [{"to": "4 B", "distance_Å": 1.56, "stretching_constant_eV_per_Å2": 10.0}]}}, "agreement": "At 300 K, 1e20 of these defects per cm³ lower the mean conductivity by 60% in r²SCAN, 63% in HSE06 and 62% in PBEsol. So the methods agree closely on the added resistivity, whose largest value is 1.02 times the smallest. The lowest resonance is at 19 THz in r²SCAN, 19 THz in HSE06 and 18 THz in PBEsol.", "structure": {"host": {"cell_in_Å": {"r²SCAN": {"a": 3.613}, "HSE06": {"a": 3.597}, "PBEsol": {"a": 3.607}}, "sites_in_r²SCAN": [["B", "4a", 0.0, 0.0, 0.0], ["N", "4c", 0.25, 0.25, 0.25]], "starting_structure": "a measured one from the Crystallography Open Database"}, "nearby_atoms_in_r²SCAN_in_Å_from_the_empty_site_with_x_along_a_and_y_in_the_plane_of_a_and_b": [["B", -1.11, -1.11, -1.11], ["B", 1.11, 1.11, -1.11], ["B", 1.11, -1.11, 1.11], ["B", -1.11, 1.11, 1.11], ["N", 1.79, 1.79, -0.01], ["N", -1.79, -1.79, 0.0], ["N", -1.79, -0.01, -1.79], ["N", 0.01, 1.79, -1.79], ["N", 1.79, -0.01, 1.79], ["N", 0.01, -1.79, 1.79], ["N", 1.79, -1.79, 0.01], ["N", -0.01, -1.79, -1.79], ["N", 1.79, 0.01, -1.79], ["N", -1.79, 1.79, 0.01], ["N", -1.79, 0.01, 1.79], ["N", -0.01, 1.79, 1.79]]}, "notes": {"on all the methods": ["These values are for this defect alone, spread at random, with no clusters or precipitates. The higher concentrations may be far more than the crystal can dissolve.", "A charged defect comes with free carriers or with other defects that balance its charge, and their own scattering is left out, as is any heat that carriers conduct. For a shallow dopant, the free carriers can scatter more than the dopant does.", "The charge's pull on the ions is included only within the supercell. In 16 tests in r²SCAN, carrying it on to 11 Å by Coulomb's law typically raised the added resistivity by about 10% (from −4 to +21%), so it's probably a little low here, unless other charges screen that pull. The rates at the lowest frequencies typically rose by half, and at most nearly threefold, while some others fell. In 56 more tests it moved the lowest resonance by over 10% in about a tenth, and at most by a factor of two.", "Spin–orbit coupling is left out.", "In r²SCAN, the added resistivity at 1e20 per cm³ changes by 1.7% without the finest mesh of wavevectors, by relaxation times.", "The pure crystal's own force constants and scattering rates were calculated once beforehand, in 86 core-hours, which the runs below leave out.", "VASP prints its BRMIX warning once in a charged cell's first, rough run, since that starts from neutral atoms' density. That one is harmless."]}, "run_times": ["r²SCAN relaxation in VASP, 3 runs (63 atoms): 260 to 548 s each on 32 vCPUs (AMD EPYC, Intel Xeon).", "r²SCAN relaxation in VASP, 2 runs (63 to 215 atoms): 20 to 902 s each on 16 vCPUs (AMD EPYC, Intel Xeon).", "r²SCAN force constants in VASP, 2 runs (63 to 215 atoms): 189 to 1,725 s each on 16 vCPUs (AMD EPYC).", "the change in the force constants, and the supercell's stability, 4 runs: 2 s each on 4 vCPUs (AMD EPYC, Intel Xeon).", "the change in the force constants, matched between the supercells, 3 runs: 2 s each on 4 vCPUs (Intel Xeon).", "the T-matrix, and the Boltzmann equation in phono3py, 3 runs: 236 to 269 s each on 16 vCPUs (Intel Xeon).", "the scattering's phase shifts, for any resonances, 3 runs: 76 to 84 s each on 16 vCPUs (Intel Xeon).", "HSE06 relaxation in VASP (63 atoms): 153 s on 16 vCPUs (AMD EPYC).", "HSE06 force constants in VASP (63 atoms): 577 s on 16 vCPUs (AMD EPYC).", "PBEsol relaxation in VASP (63 atoms): 26 s on 16 vCPUs (Intel Xeon).", "PBEsol force constants in VASP (63 atoms): 58 s on 16 vCPUs (Intel Xeon)."]}